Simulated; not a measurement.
{"formula": "Mg2Ge", "space_group": "Fm-3m", "property": "surface energy and band edges", "of": {"face": "(1 1 1)", "termination": "Mg, with Ge at 0.92 Å beneath it as cut"}, "method": {"name": "r²SCAN on a slab, with HSE06 for the band edges that are marked so", "program": "dft", "known_error": "In our tests on ten faces, ionisation energies were on average 0.4 eV off in HSE06 and 0.8 in r²SCAN, and up to 1.1 and 1.7 too low (MgO), and seven faces' affinities 0.3 and 0.4 eV off on average, and up to 0.9 and 1.2; the surface energy is untested."}, "notes": ["The cut breaks 17.1 Mg–Mg (3.18 Å) and 11.4 Mg–Ge (2.76 Å) bonds per nm², for the two new faces together.", "The Mg–Mg pairs were taken for bonds by their distances alone. Here those atoms are at most weakly bonded to each other, so those pairs are better read as contacts.", "The slab is bare and stoichiometric. A learned potential (PET-OMat) chose its cut and starting positions, from which r²SCAN relaxed it, with its middle held. A reconstruction may have been missed."], "caution": "The crystal's structure or ground state is in some doubt; see the notes after the results.", "structure": {"cell": {"a": 6.367}, "sites": [["Mg", "8c", 0.25, 0.25, 0.25], ["Ge", "4a", 0, 0, 0]], "relaxed_in": "r²SCAN", "starting_structure": "a measured one from the Crystallography Open Database", "slab": {"atoms": 18, "thickness_A": 22.1, "surface_cell": {"a": 4.5, "b": 4.5, "gamma": 120.0}}}, "values": {"surface_energy_J_per_m2": 0.65, "ionisation_energy_eV": 3.22, "electron_affinity_eV": 2.79, "ionisation_energy_hse06_eV": 3.32, "electron_affinity_hse06_eV": 2.81, "gap_at_face_eV": 0.44, "tensile_surface_stress_averaged_over_directions_N_per_m": 0.6, "outer_atoms_move_out_from_slab_middle_A": {"Mg": -0.19}}, "ground_state": {"method": "r²SCAN", "program": "dft", "energy_above_hull_meV_per_atom": 0, "magnetic_order": "none"}, "notes_on_the_results": {"notes": ["The remaining notes are on the crystal's structure and ground state.", "In r²SCAN, a gap as narrow as this crystal's is often half the real one, or less."]}, "run_times": {"this_property": ["The learned potential PET-OMat, first guess at the structure, which DFT may not use (3 atoms): 14 s on 4 vCPUs (AMD EPYC).", "The learned potential PET-OMat, screening and relaxations of candidate slabs, 3 runs (at most 128 atoms): from 31 s (1 face) to 71 s (8 faces) on 16 vCPUs, summing to 2.3 min.", "r²SCAN relaxation in a fixed cell (12 atoms, 25 k-points, cell with vacuum, 3 steps): 20 s on 4 vCPUs (AMD EPYC).", "r²SCAN relaxation in a fixed cell, 7 runs (cell with vacuum): from 20 s (18 atoms, 25 k-points, 4 steps) to 4.6 min (60 atoms, 10 k-points, 3 steps) on 16 vCPUs, summing to 10 min.", "r²SCAN single point, 9 runs: from 3 s (3 atoms, 490 k-points) to 36 s (21 atoms, 35 k-points, cell with vacuum) on 4 vCPUs (AMD EPYC), summing to 2.0 min.", "r²SCAN single point, 7 runs (cell with vacuum): from 12 s (30 atoms, 8 k-points) to 2.0 min (60 atoms, 21 k-points) on 16 vCPUs, summing to 5.4 min.", "r²SCAN single point with band energies, 4 runs (cell with vacuum): from 8 s (18 atoms, 49 k-points, bands at 12 k-points) to 3.5 min (60 atoms, 21 k-points, bands at 18 k-points) on 16 vCPUs, summing to 5.1 min.", "r²SCAN single point with band energies, 2 runs (3 atoms, bands at 1 k-point): 2 s (6×6×6 k-mesh) and 2 s (7×7×7 k-mesh) on 4 vCPUs (AMD EPYC).", "HSE06 single point with band energies (3 atoms, 6×6×6 k-mesh, bands at 1 k-point): 8 s on 16 vCPUs (Intel Xeon).", "HSE06 single point, 4 runs (cell with vacuum): from 21 s (12 atoms, 16 k-points) to 42 min (42 atoms, 8 k-points) on 16 vCPUs, summing to 67 min.", "Together these used 24 vCPU-hours.", "These runs were for 4 cuts of its faces together."]}}